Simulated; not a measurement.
{"formula": "BaSi(PO4)2", "space_group": "C2/m", "property": "point defect", "of": {"defect": "Al on Si's site"}, "method": {"name": "HSE06 supercell at one k-point, with the atoms held where r²SCAN left them after a search in PBEsol, and corrected for its size", "program": "VASP 6.6.1, with our DFT code for the band gap and the permittivities, and pydefect 0.10.1 for the correction", "known_error": "Only two deep acceptors' levels were checked, which were 0.06 and 0.13 eV deeper than measured; it binds localised holes less deeply than our study in r²SCAN, by up to 2 eV in the widest gaps."}, "notes": ["Charges from +1 to −1 were calculated, in a supercell of 96 atoms whose images lie 10.5 Å apart. There, at one mean-value k-point, away from Γ, VASP relaxed eight defect structures with PBEsol, and then, with r²SCAN, the best at each charge that the defect held. A relaxation stops, often at its first step in the second functional, once it is predicted to gain under 4 meV more in the first or 8 meV in the second, and that gain is counted. One that runs out of steps may have up to 50 meV left. The size correction (after Kumagai and Oba) uses a static permittivity of 7.1 to 9.3 by axis.", "Only the nearest neighbours are listed, so longer bonds may be left out.", "The remaining notes are on the crystal's structure and ground state.", "The gap in r²SCAN is typically 20 to 30% too narrow, by our tests."], "caution": "Some of these results are doubtful; see the notes after them.", "values": {"host_band_gap_eV": 7.39, "stable_charges": [0, -1], "further_charges_may_be_stable": true, "transition_levels": [{"charges": "0/-1", "above_valence_band_eV": null, "below_conduction_band_eV": null}]}, "structure": {"cell": {"a": 7.902, "b": 4.974, "c": 7.658, "beta": 94.73}, "sites": [["Ba", "2a", 0, 0, 0], ["Si", "2c", 0, 0, 0.5], ["P", "4i", 0.3658, 0, 0.6909], ["O", "4i", 0.2171, 0, 0.5524], ["O", "4i", 0.3203, 0, 0.8793], ["O", "8j", 0.0233, 0.2478, 0.3348]], "relaxed_in": "r²SCAN", "starting_structure": "a calculated one from the Open Quantum Materials Database"}, "ground_state": {"method": "r²SCAN", "program": "our DFT code", "energy_above_hull_meV_per_atom": 0, "magnetic_order": "none"}, "notes_on_the_results": {"notes": ["VASP then ran HSE06 on two of the defect's structures and on the perfect cell, with the atoms held. Those are the states that were stable in r²SCAN or might become so, and the hybrid hasn't tested any other charge. The valence-band top is the perfect cell's highest level, moved by r²SCAN's step from its k-point to the true top, and the gap of 7.4 eV is HSE06's by our DFT code.", "As the Fermi level rises through the gap, the defect's charge goes from 0 to −1. (0/−1) isn't settled: at a charge of 0, the study in r²SCAN, with self-interaction taken out, traps its hole, and the hybrid binds it less than that study does, and by under 0.6 eV if at all, on a structure from that study. It isn't known whether the defect can turn positive.", "Counting from the valence-band top, the study from r²SCAN's energies, in the same gap, has (0/−1) at 1.50 eV. That study's energy at a charge of 0 isn't plain r²SCAN's, whose self-interaction tends to spread a carrier. The trapped hole's energy is taken from its orbital, as calculated in the same structure without that carrier.", "At a charge of −1, it has 6 O at 1.80 to 1.89 Å, where Si had 6 O at 1.73 to 1.79 Å.", "With self-interaction taken out, the study in r²SCAN traps a hole 1.50 eV from the valence-band top, at a charge of 0. Methods can differ by half an eV or more on such a carrier, even on one structure.", "These further numbers aren't settled. A state at a charge of 0 isn't counted, since a carrier is bound less than in r²SCAN with its self-interaction taken out. If it is counted, then by HSE06's own states, at 0 and −1, (0/−1) lies 0.46 eV above the valence-band top.", "No starting structure put a second hole into the first one's distortion, so a state with two may lie lower than any here, which would deepen its level or add one.", "HSE06 often makes so wide a gap too narrow, by a few tenths of an eV or, in the widest, by over 2 eV, so levels may lie further from one edge or both than is given, and one just inside the true gap may be missed."]}, "run_times": {"this_property": ["Our DFT code, r²SCAN single point (12 atoms, 64 k-points): 7 s on 4 vCPUs (AMD EPYC).", "Our DFT code, HSE06 single point with band energies (12 atoms, 36 k-points, bands at 2 k-points): 30 s on 16 vCPUs (AMD EPYC).", "Our DFT code, r²SCAN single point with band energies (12 atoms, 147 k-points, bands at 4 k-points): 12 s on 4 vCPUs (AMD EPYC).", "Our DFT code, r²SCAN DFPT Γ-point phonons, permittivity and Born charges with their ground state (12 atoms, 64 k-points, further k-points of its own for the field's response): 18 s on 16 vCPUs (AMD EPYC).", "pydefect, finite-size charge corrections, 17 runs: 2 to 4 s each on 4 vCPUs (AMD EPYC), summing to 48 s.", "Its runs, timed or not, include those on the perfect crystal, and the semilocal search for the defect's structures."]}}